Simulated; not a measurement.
{"formula": "Ag2CuF6", "space_group": "P2_1/c", "property": "dielectric response", "method": {"name": "PBEsol+U (U = 5 eV on Ag and 7 eV on Cu) perturbation theory, at 0 K, in its magnetic order", "program": "dft", "known_error": "In our tests of PBEsol on magnetic insulators, nearly all with a U, the electronic permittivity was typically 17% above the measured one (17 crystals, whose mean errors ran from 5 to 40%), and the static one typically 15% off, mostly too high, and at worst by about 43% (19, many measured at room temperature), but no tested crystal had a moment on a 4d or 5d metal."}, "notes": ["The indices and the reflectance, at normal incidence, hold well below the gap and above the vibrations, and the polarisability is by Clausius and Mossotti's relation. A single permittivity is a mean over directions, and the single index and the reflectance follow from the mean electronic permittivity. The principal indices are listed lowest first, and the birefringence is their spread.", "Tensors have x along a and y in the plane of a and b, and a Born tensor is that of the atom at its site's listed position, with a row for each direction of the field. An element's sites are numbered in the structure's order.", "The listed frequencies are harmonic, at Γ and transverse, with each degenerate set given once. Stability away from Γ wasn't calculated.", "The remaining notes are on the crystal's structure and ground state.", "r²SCAN can choose the wrong magnetic order, or give one to a crystal that really has none."], "caution": "Some of these results are doubtful; see the notes after them.", "values": {"static_permittivity": 7.01, "electronic_permittivity": 3.96, "ionic_permittivity": 3.05, "refractive_index": 1.99, "principal_refractive_indices": [1.767, 2.057, 2.129], "birefringence": 0.362, "reflectance_below_the_gap": 0.11, "electronic_polarisability_Å3_per_formula_unit": 14.6, "static_permittivity_tensor": [[7.34, 0, -0.18], [0, 7.43, 0], [-0.18, 0, 6.27]], "electronic_permittivity_tensor": [[4.01, 0, -0.68], [0, 4.23, 0], [-0.68, 0, 3.64]], "born_charges_e": [{"site": "Ag", "mean": 2.25, "tensor": [[2.23, 0.47, -0.44], [0.36, 2.36, 0.33], [-0.42, 0, 2.18]]}, {"site": "Cu", "mean": 2.33, "tensor": [[2.35, 0.34, -0.4], [0.17, 2.38, 0.57], [-0.37, -0.17, 2.25]]}, {"site": "F1", "mean": -1.16, "tensor": [[-1.17, -0.65, 0.21], [-0.68, -1.25, 0.32], [0.18, 0.21, -1.05]]}, {"site": "F2", "mean": -1.09, "tensor": [[-1.06, 0.59, 0.19], [0.58, -1.1, -0.13], [0.18, -0.26, -1.09]]}, {"site": "F3", "mean": -1.18, "tensor": [[-1.17, -0.71, 0.24], [-0.71, -1.19, 0.36], [0.24, 0.34, -1.16]]}], "infrared_active_frequencies_cm-1": [66, 67, 96, 107, 114, 121, 132, 141, 156, 165, 165, 178, 182, 207, 208, 284, 291, 325, 328, 337, 343, 378, 425, 449, 452, 478, 493], "permittivity_that_each_adds": [0.0, 0.0, 0.24, 0.03, 0.04, 0.02, 0.52, 0.03, 0.14, 0.02, 0.05, 0.13, 0.16, 0.0, 0.14, 0.01, 0.02, 0.07, 0.07, 0.27, 0.07, 0.05, 0.37, 0.1, 0.36, 0.12, 0.01], "other_optical_frequencies_cm-1": [60, 64, 66, 90, 111, 112, 131, 133, 151, 152, 182, 193, 250, 252, 283, 284, 310, 314, 324, 377, 404, 452, 488, 494], "highest_polar_longitudinal_frequency_cm-1": 529}, "structure": {"cell": {"a": 4.849, "b": 4.848, "c": 11.042, "beta": 109.87}, "sites": [["Ag", "4e", 0.3325, 0.0141, 0.3348], ["Cu", "2a", 0, 0, 0], ["F", "4e", 0.0706, 0.6859, 0.3617], ["F", "4e", 0.2589, 0.2167, 0.4921], ["F", "4e", 0.3548, 0.6761, 0.6616]], "relaxed_in": "r²SCAN", "starting_structure": "a calculated one from the Open Quantum Materials Database"}, "ground_state": {"method": "r²SCAN", "program": "dft", "energy_above_hull_meV_per_atom": 19, "magnetic_order": "antiferromagnetic"}, "notes_on_the_results": {"notes": ["In r²SCAN the gap is under 0.3 eV, so the crystal was relaxed again in PBEsol+U, with a U of 5 eV on Ag and 7 eV on Cu. These results are for that crystal, and the structure that is given is the one from which it began. The new cell is 0.6% larger, and its gap on the k-mesh is 1.27 eV.", "The least direct gap is only 1.29 eV in PBEsol+U, whose gaps are usually too narrow, so the electronic permittivity and the figures that grow with it may be too large. In our tests r²SCAN's ε∞ was 7% above measurement in GaAs, but 29% in Cu₂O, whose band edge has d states.", "Of the 3.05 that the ions add to the mean permittivity, 0.52 comes from the vibration at 132 cm⁻¹ (kinetic energy 61% F and 32% Ag), 0.37 from that at 425 cm⁻¹ (86% F) and 0.36 from that at 452 cm⁻¹ (79% F and 17% Cu). The lowest vibration that adds 0.1 or more is at 96 cm⁻¹ (71% Ag, 16% F and 13% Cu), and adds 0.24. The polar vibrations' mean frequency, weighted by what each adds and taken over inverse squares, is 179 cm⁻¹.", "The lowest optical vibration's kinetic energy is 78% Ag and 22% F, and the highest one's 97% F.", "With so narrow a gap the electronic permittivity can be far off.", "The structure's symmetry forbids piezoelectricity.", "The remaining notes are on the crystal's structure and ground state.", "The crystal's relaxation began in space group P4_2/mnm with 18 atoms in the primitive cell, and didn't keep that symmetry.", "Against the structure on which the magnetic orders were first compared, the lowest one's relaxation strains the crystal by up to 6.4% and shifts atoms by up to 0.21 Å.", "Without a U, the gap in r²SCAN of a compound with moments on an open d shell can be several times too narrow."]}, "run_times": {"this_property": ["PBEsol+U single point, 2 runs (36 atoms, 24 k-points, spin-polarised): 31 to 34 s each on 4 vCPUs (AMD EPYC).", "PBEsol+U search for the lowest filling of the orbitals (36 atoms, 9 k-points, spin-polarised, light settings): 1.9 min on 4 vCPUs (AMD EPYC).", "PBEsol+U relaxation, 3 runs (36 atoms, spin-polarised): from 23 s (24 k-points, 7 steps) to 33 s (80 k-points, 2 steps) on 16 vCPUs (AMD EPYC), summing to 87 s.", "PBEsol+U single point with band energies, 2 runs (36 atoms, 80 k-points, spin-polarised): 38 s (bands at 37 k-points) and 56 s (bands at 73 k-points) on 16 vCPUs (AMD EPYC).", "PBEsol+U DFPT Γ-point phonons, permittivity and Born charges with their ground state (36 atoms, 48 k-points, further k-points of its own for the field's response, spin-polarised): 11 min on 16 vCPUs (AMD EPYC).", "Together these used 3.9 vCPU-hours."]}}